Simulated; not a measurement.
{"formula": "RbK2YbV2O8", "space_group": "P-3m1", "property": "effective masses", "method": {"name": "r²SCAN without spin–orbit coupling or phonons, as the bare bands' conductivity masses, averaged over each edge's carriers at 300 K", "program": "The DFT code and BoltzTraP2 26.3.1"}, "notes": ["A carrier's mass is the harmonic mean over directions.", "The distance to the next band is the least at one k-point, among the states within 0.1 eV of the edge.", "A density-of-states mass is that of one band with both spins which would hold as many carriers.", "Spin–orbit coupling on its heavy atoms can change the masses markedly.", "The moments are held in their order, which a real crystal may have lost at 300 K. Another order, even of nearly the same energy, can halve or double a heavy mass.", "Values are capped at 50 mₑ. A heavier mass is only rough, and the interpolation's noise can make it far too light.", "Coordinates of k are in the reciprocal axes of the conventional cell.", "The remaining notes are on the crystal's structure and ground state.", "r²SCAN binds trivalent Yb too weakly, by about 0.6 eV for each Yb atom beyond its usual error, and divalent YbCl₂ by 0.4, in our tests against measurement. It also puts Yb's filled 4f levels too high, which narrows the gap of a compound of divalent Yb or closes it.", "Beside the open 4f shell of trivalent Ce, Eu or Yb, the gap in r²SCAN usually opens at the 4f levels, and was 4 to 8 times too narrow in our tests on five oxides.", "With spin–orbit coupling a gap in r²SCAN is usually too narrow, so it needn't be nearer the real one than the gap without.", "r²SCAN can choose the wrong magnetic order, or give one to a crystal that really has none."], "caution": "Some of these results are doubtful; see the notes after them.", "values": {"electron_mass_mₑ": 48, "electron_masses_by_direction_mₑ": {"in the ab plane": 34, "along c": "over 50"}, "electron_density_of_states_mass_mₑ": 11, "effective_density_of_conduction_states_at_300_K_per_cm3": 8.9e+20, "conduction_bottom_at": "Γ", "distance_to_the_next_conduction_band_of_its_spin_eV": 2.44, "distance_to_the_conduction_bottom_of_the_other_spin_eV": 2.44, "hole_mass_mₑ": 17, "hole_masses_by_direction_mₑ": {"in the ab plane": 12, "along c": "over 50"}, "hole_density_of_states_mass_mₑ": 14, "effective_density_of_valence_states_at_300_K_per_cm3": 1.3e+21, "valence_top_at": "M", "distance_to_the_next_valence_band_of_its_spin_eV": 0.0, "distance_to_the_valence_top_of_the_other_spin_eV": 0.39}, "structure": {"cell": {"a": 5.903, "c": 7.589}, "sites": [["Rb", "1a", 0, 0, 0], ["K", "2d", "1/3", "2/3", 0.3115], ["Yb", "1b", 0, 0, 0.5], ["V", "2d", "1/3", "2/3", 0.7517], ["O", "2d", "1/3", "2/3", 0.9689], ["O", "6i", 0.1746, 0.8254, 0.6713]], "relaxed_in": "r²SCAN", "starting_structure": "a calculated one from the Alexandria database"}, "ground_state": {"method": "r²SCAN", "program": "dft", "energy_above_hull_meV_per_atom": 0, "magnetic_order": "ferromagnetic", "kind_of_order_is_decided_in_this_method": false}, "notes_on_the_results": {"notes": ["Electrons, whose edge lies at Γ: 34.0 mₑ in the ab plane and 280 along c, with a harmonic mean of 48.0. Their density-of-states mass, that of one band with both spins which would hold as many carriers as all their valleys do, is 10.8 mₑ. At the edge's own wavevector, the next band of its spin lies 2.44 eV higher. Among the states within 0.1 eV of the edge, that vertical distance is no smaller. The other spin's edge lies about 2.44 eV higher.", "Holes, whose edge lies at M: 11.8 mₑ in the ab plane and 150 along c, with a harmonic mean of 17.0. Their density-of-states mass, that of one band with both spins which would hold as many carriers as all their valleys do, is 13.8 mₑ. At the edge's own wavevector, the next band of its spin lies 0.13 eV lower. Among the states within 0.1 eV of the edge, that vertical distance falls to zero. The other spin's edge lies about 0.39 eV lower.", "HSE06 puts the conduction bottom near k = (0.17, 0.17, 0), so the electrons' masses may differ from these.", "The gap of these bands, 1.00 eV, is well under HSE06's, 4.82, so their edges may be other states than the real ones, or have other shapes.", "The remaining notes are on the crystal's structure and ground state.", "The magnetic order is undecided, since the lowest states are too close to rank with confidence."], "on_the_method": {"known_error": "We have no test on magnets or on bands as narrow as its electrons' and holes', whose masses depend strongly on the functional, and whose real carriers often hop as small polarons."}}, "run_times": {"this_property": ["r²SCAN single point with band energies, 5 runs (14 atoms, 288 k-points, spin-polarised): from 8 s (bands at 38 k-points) to 30 s (bands at 320 k-points) on 16 vCPUs, summing to 89 s.", "BoltzTraP2, band interpolation and Boltzmann transport (14 atoms, 8 bands, 200 irreducible k-points): 8 s on 4 vCPUs (Intel Xeon).", "Together these used 24 vCPU-minutes."]}}